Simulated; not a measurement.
{"material": "amorphous Si₀.₆B₀.₄O₁.₈ on monolayer WS₂", "family": "amorphous insulators on monolayer channels", "design": {"channel": "WS2", "host": "Si", "guest": "B", "share": 0.4, "nitrogen": 0}, "what": "band alignment of amorphous Si₀.₆B₀.₄O₁.₈ and monolayer WS₂, as the mean of 16 stacks", "method": "A stack is periodic, with one perfect trigonal prismatic sheet of 12 formula units between the two faces of a film of the insulator. The film was melted and quenched alone by the learned potential PET-MAD, with every mass set to 25 u, and four hydrogens on each face, which extra anions balance (two H₂O in an oxide). Restraints kept it within 21 Å, the anions apart, and each hydrogen on an anion near its face. That potential, with D3's dispersion, laid the sheet on the film and set the stack's height. Then r²SCAN+rVV10 relaxed its atoms for up to about eight steps at Γ, and r²SCAN at one other k-point lined up the sheet and the film's middle by the potentials at their atoms. The insulator's edges are medians over 6 cells of the glass alone, which PET-MAD quenched and r²SCAN relaxed. They are from PBE0 with 1/ε∞ of exact exchange, in one snapshot of PET-MAD's zero-point and 300 K vibrations. The sheet is cut from the 2H crystal, as r²SCAN+rVV10 relaxes that. Its edges are the free sheet's in HSE06, each moved as spin–orbit coupling moves r²SCAN's. The code is our DFT code, but for the crystal, the spin–orbit shifts and the glass's ε∞, which are VASP's. The optical permittivity is from r²SCAN in VASP.", "check_against_measurements": {"summary": "This method failed its check, against 20 barriers for holes by photoemission on MoS₂ and WS₂ of one or more layers. A change of insulator was 1.31 eV off (root mean square), where 0.5 was allowed and predicting no change gives 1.28. The values were 1.0 eV off, and the worst, one each of TiO₂ and ZnO, 2.5 eV. Three changes of channel on silica were 0.95 eV off, against 0.57. Six conduction edges by internal photoemission were from 0.4 eV too low to 1.4 eV too high. These figures are from before hydrogen was tethered to the anions in the melt. The channel's gap, which the barrier for electrons subtracts, is unchecked, as are the density, the permittivity and the bonds.", "properties": {}}, "caveats": ["The barriers rest on the dipoles of the film's faces, which the potential and the assumed amount of hydrogen set, and the standard errors leave that out. The potential feels no long-range field, and nothing keeps a film unpolarised. So a stack's barriers are for the film's middle, between faces whose own can differ by 2 eV. An insulator that is grown on a sheet may meet it quite differently, and its screening of the sheet's gap isn't included.", "A stack has a gap if r²SCAN gives it over 0.3 eV at its one k-point. The others are averaged in, and the mean is unsound if they are the majority.", "By our own rule, a cell is partly crystallised if its cations' strongest Bragg peak is over half a perfect crystal's. Glassy ones have 0.15 to 0.4 of it, and some lie between.", "The hybrid's gaps of these glasses can miss those of real films by about 2 eV either way. Silica's is 9.9 eV against a measured 8.9 (Afanas'ev and Stesmans, 2000).", "The quick quench leaves defects in some films, such as molecules of water, or silicon with under four anions."], "against_photoemission": "This very pair wasn't compared. In the check's SiO₂ on monolayer WS₂, the barrier for holes is 0.97 eV above one group's measured value. In the check's SiO₂ on multilayer WS₂, the insulator's conduction edge over the channel's valence edge is 0.59 eV above one group's measured value, and the barrier for holes is 0.85 eV above one group's measured value. This design may miss by another amount.", "percent_of_stacks_with_a_gap": 93.75, "channel_gap_ev": 2.09, "values": {"electron_barrier_ev": 3.089, "hole_barrier_ev": 5.216, "insulator_gap_ev": 10.394, "density_g_cm3": 1.946, "optical_permittivity": 2.038}, "standard_errors_of_sampling": {"electron_barrier_ev": 0.148, "hole_barrier_ev": 0.176, "insulator_gap_ev": 0.146, "density_g_cm3": 0.037, "optical_permittivity": 0.021}, "standard_deviation_between_stacks_ev": 0.561, "with_the_glass_edges_from": {"r2scan": {"electron_barrier_ev": 1.958, "hole_barrier_ev": 2.361}, "hse06": {"electron_barrier_ev": 2.134, "hole_barrier_ev": 3.257}, "dielectric_dependent_pbe0_at_rest": {"electron_barrier_ev": 3.246, "hole_barrier_ev": 5.377}}, "partly_crystallised_but_counted_with_the_rest": {"stacks": "0 of 16", "cells_of_the_glass": "0 of 6"}, "estimate_for_four_sheets": {"how": "No such stack was calculated. Four free sheets' edges are placed by the potentials at their outermost sheet's atoms, in the monolayer's line-up. They are from a 6×6 k-mesh, which can widen the gap by about 0.1 eV.", "electron_barrier_ev": 3.124, "hole_barrier_ev": 5.597, "channel_gap_ev": 1.674}, "definitions": "The barrier for holes is the channel's valence edge less the insulator's, and that for electrons is the insulator's conduction edge less the channel's. By our own rule, the glass's valence edge passes over one filled level for every 20 anions, which in oxides usually puts it 0.2 to 0.7 eV under the highest, and with nitrogen can put it further. Its conduction edge passes over up to as many empty levels that are spread over fewer than ten atoms.", "run_times": ["r²SCAN and HSE06 on the channel in our DFT code, 2 runs (3 to 12 atoms): 22 to 28 s each on 16 vCPUs (AMD EPYC, Intel Xeon).", "melt, quench and vibrations of the glass with PET-MAD, 6 runs (126 atoms): 2,717 to 3,313 s each on 4 vCPUs (AMD EPYC).", "r²SCAN relaxation of the glass in our DFT code, 6 runs (126 atoms): 132 to 753 s each on 16 vCPUs (AMD EPYC, Intel Xeon).", "levels of the glass in our DFT code, once with HSE06 and twice with dielectric-dependent PBE0, 6 runs (126 atoms): 256 to 640 s each on 16 vCPUs (AMD EPYC, Intel Xeon).", "melt and quench of the film with PET-MAD, 16 runs (152 atoms): 2,325 to 2,898 s each on 4 vCPUs (AMD EPYC).", "relaxation of the sheet on the film with PET-MAD and D3, 16 runs (188 atoms): 467 to 766 s each on 4 vCPUs (AMD EPYC).", "r²SCAN+rVV10 relaxation of the stack in our DFT code, 16 runs (188 atoms): 66 to 157 s each on 16 vCPUs (AMD EPYC, Intel Xeon)."]}